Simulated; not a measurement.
{"formula": "Mn2NiIn", "space_group": "F-43m", "property": "optical response and colour of a metal", "method": {"name": "r²SCAN", "program": "dft", "known_error": "In our tests on 21 metals, its reflectance near 633 nm missed the measured one by 4 percentage points in the median, but by 19 to 28 in copper, TiN and AuAl₂, and in an earlier test by 38 in VN."}, "notes": ["The spectrum is that of independent particles, without local fields or spin–orbit coupling. The free electrons' damping isn't calculated, but taken as 0.1 eV. The transitions between bands are smeared by 0.1 eV, and their lifetimes, which would smooth peaks and dips, are left out.", "A reflectance is a flat surface's at normal incidence, and the colour is that of its mirror reflection in daylight. They and ε are means over polarisations. The film is free-standing and has that mean ε, and the sunlight is AM1.5G. The sphere is far smaller than the wavelength, and a value for a range is a mean over photon energy. The dip is the lowest clear local minimum from 390 to 750 nm, and its place is only rough.", "These are the figures of the magnetic order that is given, and can change much with that order. The plasma energy and colour can be far off if the moments are false.", "The lowest plasmon is taken as the first energy at which ε₁ rises through zero with an ε₂ under 2, or under 5 if that zero is sharp. The strongest peak of energy loss can lie far higher. Over 8 eV ε₁ often grazes zero, so the plasmon can be many eV wide, and another zero could have counted. Its energy hasn't been tested against measurement.", "The remaining notes are on the crystal's structure and ground state.", "r²SCAN can give a metal moments that are too large, or that the real one lacks, and can choose the wrong order.", "r²SCAN's large moments on Mn made several metals' volumes over 5% too large in our tests."], "values": {"unscreened_plasma_energy_of_free_electrons_eV": 4.42, "lowest_plasmon_eV": 13.39, "interband_onset_eV": null, "reflectance_percent": {"450 nm": 49, "550 nm": 41, "633 nm": 43, "650 nm": 43}, "permittivity_at_633_nm": {"ε1": 3.1, "ε2": 13}, "dip_in_reflectance": {"wavelength_nm": 560, "reflectance_percent": 40}, "interband_ε2": {"0.5 eV": 43, "0.75 eV": 24, "1 eV": 18, "1.25 eV": 30, "1.5 eV": 17, "2 eV": 13, "3 eV": 18, "5 eV": 11}, "colour_CIELAB": {"L*": 71, "a*": 3, "b*": -8, "C*": 8}, "sunlight_absorbed_by_an_opaque_piece_percent": 47, "daylight_through_a_10_nm_film_percent": 32, "absorption_of_a_small_sphere_in_water_um2_per_um3": {"400 to 700 nm": 13, "700 to 1350 nm": 7.3}, "mean_interband_ε2_from_800_to_2500_nm": 25}, "structure": {"cell": {"a": 6.2}, "sites": [["Mn", "4a", 0, 0, 0], ["Mn", "4c", 0.25, 0.25, 0.25], ["Ni", "4b", 0.5, 0.5, 0.5], ["In", "4d", 0.75, 0.75, 0.75]], "relaxed_in": "r²SCAN", "starting_structure": "a calculated one from the Alexandria database"}, "ground_state": {"method": "r²SCAN", "program": "dft", "energy_above_hull_meV_per_atom": 70, "magnetic_order": "ferrimagnetic"}, "notes_on_the_results": {"notes": ["The mean ε₁ first rises through zero at 1.01 eV, but with an ε₂ of 21 that is too damped to count as a plasmon. The lowest zero that is sharp, or has little loss, is the plasmon at 13.39 eV.", "Up to 8 eV, the mean ε₂ of the transitions between bands has local peaks of 30 at 1.2 eV, 22 at 2.8 eV, 11 at 4.9 eV and 7.3 at 6.6 eV. It is already over 1 at 0.3 eV, the lowest energy that is looked at, so no onset is given. A clear window, in which it stays under 1 just above the plasmon, is looked for only where the plasmon lies under 5 eV.", "Between 0.5 and 5 eV, a small sphere of it in water absorbs with its most prominent peak at 4.24 eV, where its cross-section for each volume is 53 μm² per μm³ and ε is −0.76 + 7.6i. The sphere's plasmon needs ε₁ near −3.5 and a small ε₂."]}, "run_times": {"this_property": ["r²SCAN single point with independent-particle optics (4 atoms, 15×15×15 k-mesh, 66 bands, k·p interpolation between the k-points, spin-polarised): 1.7 min on 4 vCPUs (Intel Xeon)."]}}